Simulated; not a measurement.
{"formula": "Na2Pa2O5Cl2", "space_group": "I4/mmm", "property": "relaxed structure and formation energy", "method": {"name": "r²SCAN", "program": "dft", "known_error": "On compounds of Pa to Cm in our tests, with or without rVV10, it missed over 50 measured formation enthalpies by 0.07 to 0.08 eV per atom and 147 volumes by 2.2% on average. Its competing phases and elements may have used any of our builds. Put on one zero, their energies agreed within 0.13 meV per atom in nine of ten, but about one magnetic run in fifty ended in another state."}, "notes": ["A learned potential took the relaxation's first steps, and DFT finished it. No distortion of lower symmetry was looked for, except any that an order of spins or orbitals brings, so the crystal may be unstable against one.", "The values with spin–orbit coupling rest on a further run, with no atom moved. All the others leave it out. With Pa to Cm we haven't tested the coupling's effect on the formation energy against measurement, and it can differ much between functionals and between programs.", "The hull is built from a list of measured and predicted phases of these elements, in the same method. Most of those were relaxed by a learned potential and then loosely by DFT, which in a few left the potential's cell as it was.", "In our tests the cohesive energies of Th to Cm missed by up to 1 eV per atom.", "A label such as O1 counts that element's sites, in the structure's order.", "The formation energy is relative to bcc Na, tetragonal Pa, O₂ molecules and Cl₂ molecules.", "Our list of phases has no other structure of this formula, so none was compared.", "Few compounds of Pa have been made, so a missing competing phase is likelier than usual.", "Protactinium has no stable isotope, so this crystal is radioactive.", "Where empty 5f levels set the gap, that in r²SCAN can be far narrower than a hybrid functional's, and we haven't tested it against measurement.", "With spin–orbit coupling a gap in r²SCAN is usually too narrow, so it needn't be nearer the real one than the gap without."], "values": {"formation_energy_eV_per_atom": -3.096, "energy_above_hull_meV_per_atom": 115, "cohesive_energy_eV_per_atom": 5.98, "band_gap_eV": 3.11, "gap_is_direct": false, "least_direct_gap_eV": 3.33, "density_g_per_cm3": 5.07, "volume_Å3_per_atom": 19.64, "magnetic_order": "none", "formation_energy_with_spin_orbit_eV_per_atom": -3.115, "band_gap_with_spin_orbit_eV": 2.49, "least_direct_gap_with_spin_orbit_eV": 2.76, "dimensions_of_bonding": 3, "is_polar": false, "nearest_neighbours_Å": {"Pa–O": 2.12, "Na–O": 2.79, "Pa–Cl": 2.83}, "neighbours": {"Na": "4 O at 2.79 Å and 5 Cl (1 at 2.89 and 4 at 3.05 Å)", "Pa": "5 O (1 at 2.12 and 4 at 2.14 Å) and 1 Cl at 2.83 Å [PaO₅Cl octahedron, angles 80 to 100°]", "O1": "2 Pa at 2.12 Å (180° apart)", "O2": "2 Pa at 2.14 Å (161° apart) and 2 Na at 2.79 Å", "Cl": "1 Pa at 2.83 Å and 5 Na (1 at 2.89 and 4 at 3.05 Å)"}, "shortest_distances_of_other_pairs_Å": {"Na–Pa": 3.7}, "lowest_mixture_of_other_formulas": [{"formula": "Pa2O5", "space_group": "R-3m", "share_of_atoms": 0.636, "formation_energy_eV_per_atom": -3.848, "structure_is_from": "our own calculations"}, {"formula": "NaCl", "space_group": "Fm-3m", "share_of_atoms": 0.364, "formation_energy_eV_per_atom": -2.098, "structure_is_from": "the Materials Project"}], "energy_above_that_mixture_meV_per_atom": 115}, "structure": {"cell": {"a": 4.217, "c": 24.296}, "sites": [["Na", "4e", 0, 0, 0.3228], ["Pa", "4e", 0, 0, 0.0872], ["O", "2a", 0, 0, 0], ["O", "8g", 0, 0.5, 0.1019], ["Cl", "4e", 0, 0, 0.2037]], "relaxed_in": "r²SCAN", "before_relaxation": {"source": "a calculated one from the Alexandria database", "space_group": "I4/mmm", "cell": {"a": 4.246, "c": 24.517}, "sites": [["Na", "4e", 0, 0, 0.3228], ["Pa", "4e", 0, 0, 0.0867], ["O", "2a", 0, 0, 0], ["O", "8g", 0, 0.5, 0.1007], ["Cl", "4e", 0, 0, 0.2028]]}}, "notes_on_the_results": {"notes": ["Through its 4 O and 5 Cl, Na shares faces with 4 Na and 4 Pa, edges with 4 Na, and corners with 4 Na and 1 Pa. Through its 5 O and 1 Cl, Pa shares faces with 4 Na, and corners with 1 Na and 5 Pa (Pa–O–Pa 161 to 180°).", "No moments survive from a start with parallel spins.", "The band gap is indirect, from Γ to the zone-boundary point k = (0.5, 0.5, 0). The least direct gap lies at Γ. Here k is in the reciprocal axes of the conventional cell."]}, "run_times": {"relaxation_and_ground_state": ["The learned potential PET-MAD, first guess at the structure, which DFT may not use (11 atoms): 18 s on 4 vCPUs (AMD EPYC).", "r²SCAN single point, 3 runs (11 atoms): from 6 s (25 k-points) to 10 s (243 k-points) on 4 vCPUs (Intel Xeon), summing to 24 s.", "r²SCAN relaxation (11 atoms, 49 k-points, 6 steps): 12 s on 4 vCPUs (Intel Xeon).", "r²SCAN single point with band energies, 2 runs (11 atoms, 49 k-points): 7 s (bands at 11 k-points) and 11 s (bands at 45 k-points) on 4 vCPUs (Intel Xeon).", "r²SCAN+SOC single point with band energies (11 atoms, 25 k-points, bands at 9 k-points): 13 s on 4 vCPUs (Intel Xeon).", "r²SCAN+SOC single point with band energies (11 atoms, 25 k-points, with a search for the band edges over many further k-points): 12 s on 16 vCPUs (Intel Xeon).", "Together these used 8.9 vCPU-minutes."]}}